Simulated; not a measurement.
{"formula": "Ti6In2N", "space_group": "I4/mmm", "property": "magnetic ground state among collinear orders", "method": {"name": "r²SCAN", "program": "dft", "known_error": "On metals with no moment on V to Ni or in an f shell in our tests, it told rightly whether a magnet has a net moment or is an antiferromagnet in 4 of 7, gave moments to 7 of 18 that have no magnetic order, and made weak magnets' moments several times too large. Its competing phases and elements may have used any of our builds. Put on one zero, their energies agreed within 0.13 meV per atom in nine of ten, but about one magnetic run in fifty ended in another state."}, "notes": ["The moments are spins alone, and a site's is that within a sphere whose radius is about 0.4 of its atom's shortest bond.", "A label such as Ti2 counts that element's sites, in the structure's order.", "r²SCAN can give a metal moments that are too large, or that the real one lacks, and can choose the wrong order."], "caution": "Some of these results are doubtful; see the notes after them.", "structure": {"cell": {"a": 6.122, "c": 7.752}, "sites": [["Ti", "4e", 0, 0, 0.2731], ["Ti", "8h", 0.2452, 0.2452, 0], ["In", "4d", 0, 0.5, 0.25], ["N", "2a", 0, 0, 0]], "relaxed_in": "r²SCAN", "starting_structure": "a calculated one from the Alexandria database"}, "values": {"magnetic_order": "ferromagnetic", "kind_of_order_is_decided_in_this_method": true, "net_moment_μB_per_formula_unit": 2.73, "magnetisation_T": 0.22, "site_moments_μB": {"Ti2": 0.19, "Ti1": 0.43}, "spin_polarisation_at_fermi_level_percent": -53, "list_of_orders_from_another_structure_or_filling": [{"order": "parallel spins (0.5 μB on Ti)", "energy_meV_per_magnetic_atom": 0}, {"order": "spins opposed in all of the Ti–Ti pairs at 2.94 Å, none at 2.97 Å and none at 4.21 Å (0.5 μB on only 2/3 of the Ti)", "energy_meV_per_magnetic_atom": 25}, {"order": "spins opposed in none of the Ti–Ti pairs at 2.94 Å, half at 2.97 Å and all at 4.21 Å (0.6 μB on Ti)", "energy_meV_per_magnetic_atom": 28}, {"order": "spins opposed in 2/3 of the Ti–Ti pairs at 2.94 Å, none at 2.97 Å and none at 4.21 Å (0.4 μB on Ti)", "energy_meV_per_magnetic_atom": 29}]}, "ground_state": {"method": "r²SCAN", "program": "dft", "energy_above_hull_meV_per_atom": 38}, "notes_on_the_results": {"notes": ["By their coarse meshes of k-points, the list's energies can be several meV off.", "The runs in the list of orders had another structure, spin state or filling of the orbitals than the ground state, so their energies don't measure the coupling of its spins.", "The polarisation is averaged over about 0.1 eV, and is negative since it favours the minority spin.", "The crystal's relaxation began in space group Fm-3m with 9 atoms in the primitive cell, and didn't keep that symmetry.", "The crystal lies 38 meV per atom above another structure of this formula, one built by analogy with a form of Ti₆In₂O, in space group P-3m1.", "The pairs that N bridges at over 140° are Ti–N–Ti at 4.24 Å (180°).", "This is the lowest state found from 11 collinear starts. The list's distances and energies, per magnetic atom, are from rougher runs with fewer k-points, on the structure to which parallel spins first relaxed. With the two compared states relaxed and with the full k-points, the best other state (spins opposed in 2/3 of the pairs at 2.94 Å, 2/3 at 2.97 Å and none at 4.21 Å) lies 10.8 meV per magnetic atom higher. The list leaves out further states, from +30 up. The atoms that count as magnetic here are 1/3 of the Ti.", "Parallel spins gain 40 meV per magnetic atom by a distortion that changes the crystal's symmetry, to which an opposed order led, and the comparison allows for that."]}}